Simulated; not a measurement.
{"formula": "Ba2Cu2ThS5", "space_group": "C2/m", "property": "surface energy and band edges", "of": {"face": "(1 0 0)", "termination": "Ba, with S at 0.38 Å beneath it as cut"}, "method": {"name": "r²SCAN on a slab, with HSE06 for the band edges that are marked so", "program": "dft", "known_error": "In our tests on ten faces, ionisation energies were on average 0.4 eV off in HSE06 and 0.8 in r²SCAN, and up to 1.1 and 1.7 too low (MgO), and seven faces' affinities 0.3 and 0.4 eV off on average, and up to 0.9 and 1.2; the surface energy is untested."}, "notes": ["The band edges are the crystal's own, and leave out the face's states in the gap.", "The cut breaks 15.4 Ba–S (3.21 to 3.50 Å) bonds per nm², for the two new faces together.", "The slab is bare and stoichiometric. A learned potential (PET-OMat) chose its cut and starting positions, from which r²SCAN relaxed it, with its middle held. A reconstruction may have been missed.", "The values leave out spin–orbit coupling.", "The remaining notes are on the crystal's structure and ground state.", "r²SCAN puts Cu's and Ag's filled d levels too high, so such a compound's gap is typically 0.6 to 1.1 eV too narrow, and can close."], "structure": {"cell": {"a": 13.657, "b": 4.128, "c": 9.44, "beta": 115.47}, "sites": [["Ba", "4i", 0.1759, 0, 0.6901], ["Cu", "4i", 0.4471, 0, 0.7014], ["Th", "2a", 0, 0, 0], ["S", "2d", 0, 0.5, 0.5], ["S", "4i", 0.1453, 0, 0.3127], ["S", "4i", 0.3867, 0, 0.0694]], "relaxed_in": "r²SCAN", "starting_structure": "a measured one from the Crystallography Open Database", "slab": {"atoms": 40, "thickness_A": 24.7, "surface_cell": {"a": 4.13, "b": 9.44, "gamma": 90.0}}}, "values": {"surface_energy_J_per_m2": 0.53, "ionisation_energy_eV": 3.88, "electron_affinity_eV": 2.78, "ionisation_energy_hse06_eV": 4.46, "electron_affinity_hse06_eV": 2.72, "gap_at_face_eV": 0.94, "filled_surface_states_above_valence_top_eV": 0.16, "tensile_surface_stress_averaged_over_directions_N_per_m": 0.0, "outer_atoms_move_out_from_slab_middle_A": {"Ba": -0.46}}, "ground_state": {"method": "r²SCAN", "program": "dft", "energy_above_hull_meV_per_atom": 0, "magnetic_order": "none"}, "run_times": {"this_property": ["The learned potential PET-OMat, first guess at the structure, which DFT may not use (10 atoms): 11 s on 4 vCPUs (AMD EPYC).", "The learned potential PET-OMat, screening and relaxations of candidate slabs, 3 runs (at most 128 atoms): from 35 s (1 face) to 4.8 min (15 faces) on 16 vCPUs, summing to 6.0 min.", "r²SCAN relaxation in a fixed cell, 8 runs (cell with vacuum): from 18 s (30 atoms, 8 k-points, 4 steps) to 43 s (30 atoms, 36 k-points, 5 steps) on 16 vCPUs, summing to 3.8 min.", "r²SCAN single point, 10 runs: from 10 s (20 atoms, 4×4×4 k-mesh) to 49 s (60 atoms, 16 k-points, cell with vacuum) on 16 vCPUs, summing to 3.6 min.", "r²SCAN single point, 9 runs: from 8 s (10 atoms, 45 k-points) to 67 s (30 atoms, 8 k-points, cell with vacuum) on 4 vCPUs, summing to 5.3 min.", "r²SCAN single point with band energies, 4 runs (cell with vacuum): from 43 s (40 atoms, 21 k-points, bands at 21 k-points) to 88 s (60 atoms, 16 k-points, bands at 20 k-points) on 16 vCPUs (AMD EPYC), summing to 4.3 min.", "r²SCAN single point with band energies, 2 runs (10 atoms, bands at 1 k-point): 7 s (36 k-points) and 12 s (81 k-points) on 4 vCPUs (AMD EPYC).", "HSE06 single point with band energies (10 atoms, 81 k-points, bands at 1 k-point): 25 s on 16 vCPUs (AMD EPYC).", "HSE06 single point, 4 runs (cell with vacuum): from 32 s (30 atoms, 3 k-points) to 95 s (40 atoms, 6 k-points) on 16 vCPUs (AMD EPYC), summing to 4.0 min.", "Together these used 6.3 vCPU-hours.", "These runs were for 4 cuts of its faces together."]}}